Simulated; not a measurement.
{"material": "NbSi₂ on BP(110)", "family": "semiconductors under one contact", "design": {"semiconductor": "BP", "face": "(110)", "contact": "NbSi2"}, "name": "NbSi₂ on BP(110)", "semiconductor": "BP", "semiconductor_face": "(110)", "contact": "NbSi2", "contact_structure": "CrSi₂ type", "contact_space_group": "P6_222", "spin": "none, so any magnetic order is left out", "terminating_element": null, "segregated_element": null, "method": "Periodic cells of alternating semiconductor and contact, each with two interfaces and its own orientation of the contact, which takes the strain. The learned potential PET-MAD chose each cell's endings and arrangement. Our DFT code then relaxed all but the semiconductor's middle in r²SCAN (PAW, 480 eV). A barrier joins r²SCAN's Fermi level to the bulk's HSE06 band edges through the electrostatic potential in that middle, with spin–orbit coupling in the valence edge. It and the interface energy are means of the cell's two interfaces. The interface energy is against the bulk semiconductor and the strained contact, whose strain energy is the learned potential's, at the chemical potentials given, which are in the middle of any range that is left free, and against the pure element for any added atoms. That with no reservoir has each cell at the potentials that favour it least, of those that the two crystals allow. A relaxation has settled once its forces are under 0.12 eV/Å and the next step promises under 0.03 eV, or once they are under 0.35 eV/Å and two steps have gained under 0.03 eV.", "check_against_measurements": {"summary": "The calculated electron barriers were compared with 84 published values, for cleanly laid metals and a few silicides on 16 semiconductors, and their difference between two semiconductors under one contact was 0.42 eV off (root mean square), or 0.38 eV without two partly finished cases. Diamond, SiC, GaN and ZnO were then set aside, as their barriers had been 0.6 to 1.2 eV off in separate checks of changing the contact, and on the other eleven it was 0.30 eV off, against 0.58 eV for predicting none, with barriers that were 0.16 eV too low on average, and nearly 0.4 eV on ZnS, ZnTe and CdTe. The difference between two contacts on one III–V crystal was worse than predicting none, and so was that between two nitrides or other such compounds on Si or Ge. On Ge, counting a later comparison, six of the seven contacts that were calculated under 0.35 eV measure 0.49 to 0.60. The ordered alloys, InAs, GaSb, AlSb, AlP, BP, BAs, BeTe, CdSe, the polar faces of CdS, compound contacts on any of these but Si and Ge, hole barriers, interface energies and the effect of changing the face are unchecked.", "properties": {"electron barrier": {"bar": "missed, with an error in a change of 0.42 eV, against a bar of 0.40 and 1.50 for predicting no change, once two partly finished cases are counted", "least_change_taken_as_resolved": "0.45 eV"}}, "failed": {"a barrier's change between two contacts on one III–V crystal": "an error in a change of 0.22 eV, against a bar of 0.40 and 0.17 for predicting no change", "a barrier's change between two nitrides or other such compounds on Si or Ge": "an error in a change of 0.36 eV, against a bar of 0.40 and 0.26 for predicting no change"}}, "notes": ["every interface is clean and at 0 K; the search lets the outer 3 to 4 Å of each crystal mix, which for a reactive metal can take up most or all of the contact, as that may be only 11 Å thick", "the search is short and can miss the lowest arrangement, and the barriers have no image lowering or band bending", "the k-mesh is shifted to leave out the zone's centre, so states at a band's very edge aren't sampled; a negative barrier means that the Fermi level lies in the band, and its size is rough", "VASP supplied the band edges' small steps from the k-mesh to the true extrema, and the spin–orbit shift"], "caution": "Some of these results are doubtful; see the notes after them.", "electron_barrier_eV": 1.33, "hole_barrier_eV": 0.62, "hse06_band_gap_eV": 1.95, "interface_energy_J_per_m2": 2.18, "interface_energy_with_no_reservoir_J_per_m2": 2.51, "values_are": "means over the cells", "cells_without_a_result": 0, "barrier_standard_error_eV": 0.1, "barrier_standard_error_is": "from the 0.14 eV by which such a contact's cells usually scatter", "chemical_potentials_against_the_elements_eV": {"B": -0.48, "P": -0.48, "Nb": -0.8, "Si": -0.4}, "cells": [{"contact_face": "(10-11)", "contact_strains_percent": [1.0, -3.7], "area_angstrom2": 72.6, "formula": "B58Nb24P61Si44", "electron_barrier_eV": 1.24, "hole_barrier_eV": 0.7, "interface_energy_J_per_m2": 2.14, "rough_electron_barriers_at_the_semiconductors_upper_and_lower_faces_from_the_field_in_its_middle_eV": [1.08, 1.4], "k_mesh": [4, 4, 1], "largest_force_eV_per_angstrom": 0.113, "relaxation_settled": true, "thickest_mixed_layer_angstrom": 0.0, "contact_atoms": 68, "contact_atoms_over_3.6_angstrom_from_the_semiconductors": 43, "structure_from_the_learned_potential": {"lattice_angstrom": [[-6.409, 4.532, 0.0], [-3.205, -9.064, 0.0], [2.356, 3.547, 33.142]], "species": ["Si", "Si", "Si", "Si", "Si", "Si", "Si", "Si", "Nb", "Nb", "Nb", "Nb", "Si", "Si", "Nb", "Nb", "Si", "Si", "P", "P", "B", "B", "B", "P", "P", "B", "P", "B", "P", "B", "P", "B", "P", "B", "B", "P", "P", "B", "B", "P", "B", "P", "B", "P", "B", "P", "B", "P", "B", "P", "B", "P", "B", "P", "B", "P", "B", "P", "B", "P", "B", "P", "B", "P", "B", "P", "B", "P", "B", "P", "B", "P", "B", "P", "B", "P", "B", "P", "B", "P", "B", "P", "B", "P", "B", "P", "B", "P", "B", "P", "B", "P", "B", "P", "B", "P", "B", "P", "B", "P", "B", "P", "B", "P", "B", "P", "B", "P", "B", "P", "B", "P", "B", "P", "B", "P", "B", "P", "B", "P", "P", "P", "B", "B", "B", "P", "B", "P", "B", "P", "P", "B", "P", "B", "P", "P", "P", "Si", "Si", "Si", "Nb", "Si", "Nb", "Nb", "Nb", "Nb", "Si", "Si", "Nb", "Si", "Si", "Si", "Si", "Si", "Si", "Si", "Si", "Si", "Si", "Nb", "Nb", "Nb", "Nb", "Nb", "Nb", "Si", "Si", "Si", "Si", "Si", "Si", "Si", "Si", "Si", "Si", "Si", "Si", "Nb", "Nb", "Nb", "Nb", "Nb", "Nb", "Si", "Si", "Si", "Si"], "cartesian_positions_angstrom": [[-4.173, -3.492, -12.984], [-1.783, -4.21, -12.971], [-3.39, -8.723, -12.969], [-2.562, 1.05, -12.979], [-5.729, 0.749, -12.324], [-7.38, -3.779, -12.306], [-1.664, -1.843, -11.91], [-3.297, -6.287, -11.804], [-4.034, -1.048, -11.776], [-5.719, -5.603, -11.675], [-7.214, -1.278, -11.221], [-5.655, 3.244, -11.215], [-5.535, -3.113, -10.669], [-4.016, 1.406, -10.641], [-3.146, -3.796, -10.642], [-1.595, 0.588, -10.639], [-8.703, -3.33, -10.302], [-7.119, 1.158, -10.3], [-3.147, -1.188, -8.961], [-6.342, -5.62, -8.913], [-4.751, 2.316, -8.888], [-4.772, -6.768, -8.84], [-4.788, -2.33, -8.82], [-6.386, -1.159, -8.804], [-6.496, 3.369, -8.802], [-8.06, -2.174, -8.768], [-3.237, -5.557, -8.748], [-1.621, -2.415, -8.715], [-4.804, 1.142, -7.286], [-3.195, -0.004, -7.275], [-4.809, -7.917, -7.26], [-6.388, -4.491, -7.264], [-8.005, -3.39, -7.232], [-3.207, -9.042, -7.215], [-6.402, 0.007, -7.208], [-4.78, -3.388, -7.185], [-1.619, -3.449, -7.127], [-3.219, -4.533, -7.112], [-4.802, -2.253, -5.598], [-6.406, -5.656, -5.646], [-4.799, 2.263, -5.64], [-6.4, -1.134, -5.606], [-1.597, -2.256, -5.589], [-3.216, -5.689, -5.576], [-4.818, -6.81, -5.614], [-3.203, -1.119, -5.634], [-8.008, -2.269, -5.608], [-6.402, 3.404, -5.616], [-3.205, 0.0, -4.006], [-4.807, -3.399, -4.006], [-6.409, -4.532, -4.006], [-4.807, 1.133, -4.006], [0.0, 0.0, -4.006], [-1.602, -3.399, -4.006], [-3.205, -4.532, -4.006], [-1.602, 1.133, -4.006], [-6.409, 0.0, -4.006], [-8.012, -3.399, -4.006], [-4.807, -6.798, -2.403], [-3.205, -1.133, -2.403], [-4.807, -2.266, -2.403], [-6.409, -5.665, -2.403], [-8.012, -2.266, -2.403], [-6.409, 3.399, -2.403], [-1.602, -2.266, -2.403], [-3.205, -5.665, -2.403], [-4.807, 2.266, -2.403], [-6.409, -1.133, -2.403], [-3.205, -4.532, -0.801], [-1.602, 1.133, -0.801], [-3.205, 0.0, -0.801], [-4.807, -3.399, -0.801], [-6.409, 0.0, -0.801], [-8.012, -3.399, -0.801], [0.0, 0.0, -0.801], [-1.602, -3.399, -0.801], [-6.409, -4.532, -0.801], [-4.807, 1.133, -0.801], [-1.602, -2.266, 0.801], [-3.205, -5.665, 0.801], [-4.807, -6.798, 0.801], [-3.205, -1.133, 0.801], [-4.807, 2.266, 0.801], [-6.409, -1.133, 0.801], [-8.012, -2.266, 0.801], [-6.409, 3.399, 0.801], [-4.807, -2.266, 0.801], [-6.409, -5.665, 0.801], [0.0, 0.0, 2.403], [-1.602, -3.399, 2.403], [-3.205, -4.532, 2.403], [-1.602, 1.133, 2.403], [-6.409, -4.532, 2.403], [-4.807, 1.133, 2.403], [-6.409, 0.0, 2.403], [-8.012, -3.399, 2.403], [-3.205, 0.0, 2.403], [-4.807, -3.399, 2.403], [-8.012, -2.266, 4.006], [-6.409, 3.399, 4.006], [-1.602, -2.266, 4.006], [-3.205, -5.665, 4.006], [-4.807, -2.266, 4.006], [-6.409, -5.665, 4.006], [-4.807, 2.266, 4.006], [-6.409, -1.133, 4.006], [-4.807, -6.798, 4.006], [-3.205, -1.133, 4.006], [-6.4, 0.025, 5.61], [-8.012, -3.421, 5.599], [-0.007, -0.005, 5.64], [-1.598, -3.387, 5.622], [-3.214, 0.014, 5.608], [-4.81, -3.423, 5.575], [-6.405, -4.553, 5.61], [-4.812, 1.16, 5.646], [-3.21, -4.527, 5.571], [-1.607, 1.123, 5.632], [-8.018, -2.211, 7.118], [-3.241, -1.194, 7.147], [-6.38, -1.163, 7.161], [-3.239, -5.675, 7.148], [-4.826, -2.32, 7.156], [-4.816, -6.842, 7.247], [-4.817, 2.311, 7.264], [-6.399, -5.659, 7.258], [-1.578, -2.254, 7.257], [-6.4, 3.456, 7.325], [-3.292, -4.524, 8.664], [-7.97, -3.169, 8.823], [-1.728, -3.442, 8.816], [-6.385, -4.498, 8.812], [-4.819, -3.349, 8.832], [-9.488, -4.51, 9.002], [-4.829, 1.475, 9.073], [-4.677, -7.844, 9.089], [-3.325, -0.158, 9.132], [-6.382, -0.268, 9.271], [-3.404, -5.902, 10.114], [-7.677, -4.543, 10.506], [-5.961, -6.314, 10.811], [-1.99, -2.475, 10.821], [-4.443, -1.7, 10.849], [-7.597, -1.989, 11.299], [-5.916, 2.668, 11.338], [-1.914, -0.005, 11.965], [-5.884, -3.781, 11.989], [-4.34, 0.754, 12.019], [-3.465, -4.393, 12.098], [-7.354, 0.539, 12.425], [-9.044, -3.935, 12.496], [-5.777, -1.215, 13.077], [-4.888, -6.508, 13.085], [-7.347, -5.75, 13.104], [-3.36, -1.9, 13.169], [-2.513, -6.037, 13.748], [-0.93, -1.484, 13.774], [-4.844, -4.142, 14.303], [-3.235, 0.425, 14.244], [-5.667, 1.23, 14.307], [-7.258, -3.311, 14.306], [-2.396, -3.556, 14.902], [-4.005, -8.098, 14.902], [-4.725, -1.571, 15.479], [-6.326, -6.114, 15.467], [-7.182, -0.881, 15.501], [-5.577, 3.646, 15.512], [-2.239, -1.08, 16.036], [-3.838, -5.623, 16.04], [-6.991, 1.686, 16.635], [-8.582, -2.848, 16.627], [-4.602, 0.961, 16.659], [-6.195, -3.568, 16.657], [-3.79, -3.114, 17.313], [-2.192, 1.408, 17.305], [-6.08, -1.206, 17.787], [-7.676, -5.744, 17.784], [-0.487, -0.406, 17.832], [-2.094, -4.934, 17.836], [-3.638, -0.651, 18.44], [-5.232, -5.184, 18.427], [-5.972, 1.327, 18.996], [-7.552, -3.208, 18.998], [-2.028, -2.513, 19.065], [-3.624, -7.05, 19.032], [-3.468, 1.828, 19.565], [-5.056, -2.7, 19.557]]}, "structure_relaxed_in_r2scan": {"lattice_angstrom": [[-6.409, 4.532, 0.0], [-3.205, -9.064, 0.0], [2.313, 3.434, 33.127]], "species": ["Si", "Si", "Si", "Si", "Si", "Si", "Si", "Si", "Nb", "Nb", "Nb", "Nb", "Si", "Si", "Nb", "Nb", "Si", "Si", "P", "P", "B", "B", "B", "P", "P", "B", "P", "B", "P", "B", "P", "B", "P", "B", "B", "P", "P", "B", "B", "P", "B", "P", "B", "P", "B", "P", "B", "P", "B", "P", "B", "P", "B", "P", "B", "P", "B", "P", "B", "P", "B", "P", "B", "P", "B", "P", "B", "P", "B", "P", "B", "P", "B", "P", "B", "P", "B", "P", "B", "P", "B", "P", "B", "P", "B", "P", "B", "P", "B", "P", "B", "P", "B", "P", "B", "P", "B", "P", "B", "P", "B", "P", "B", "P", "B", "P", "B", "P", "B", "P", "B", "P", "B", "P", "B", "P", "B", "P", "B", "P", "P", "P", "B", "B", "B", "P", "B", "P", "B", "P", "P", "B", "P", "B", "P", "P", "P", "Si", "Si", "Si", "Nb", "Si", "Nb", "Nb", "Nb", "Nb", "Si", "Si", "Nb", "Si", "Si", "Si", "Si", "Si", "Si", "Si", "Si", "Si", "Si", "Nb", "Nb", "Nb", "Nb", "Nb", "Nb", "Si", "Si", "Si", "Si", "Si", "Si", "Si", "Si", "Si", "Si", "Si", "Si", "Nb", "Nb", "Nb", "Nb", "Nb", "Nb", "Si", "Si", "Si", "Si"], "cartesian_positions_angstrom": [[-4.187, -3.405, -12.987], [-1.821, -4.162, -12.965], [-3.431, -8.671, -13.0], [-2.588, 1.114, -12.987], [-5.765, 0.799, -12.352], [-7.428, -3.725, -12.307], [-1.719, -1.8, -11.93], [-3.357, -6.217, -11.787], [-4.078, -0.969, -11.795], [-5.779, -5.514, -11.711], [-7.264, -1.223, -11.205], [-5.725, 3.314, -11.261], [-5.546, -3.018, -10.715], [-4.012, 1.516, -10.689], [-3.195, -3.739, -10.595], [-1.637, 0.594, -10.63], [-8.755, -3.275, -10.327], [-7.157, 1.212, -10.332], [-3.132, -1.171, -8.935], [-6.334, -5.62, -8.909], [-4.757, 2.334, -8.88], [-4.773, -6.78, -8.818], [-4.774, -2.333, -8.82], [-6.36, -1.166, -8.803], [-6.507, 3.365, -8.809], [-8.054, -2.152, -8.779], [-3.243, -5.556, -8.736], [-1.62, -2.41, -8.704], [-4.803, 1.143, -7.283], [-3.196, -0.011, -7.261], [-4.811, -7.917, -7.24], [-6.394, -4.494, -7.266], [-8.008, -3.388, -7.241], [-3.215, -9.047, -7.221], [-6.396, 0.001, -7.207], [-4.784, -3.388, -7.178], [-1.616, -3.451, -7.122], [-3.22, -4.531, -7.102], [-4.805, -2.256, -5.595], [-6.409, -5.653, -5.642], [-4.797, 2.264, -5.64], [-6.401, -1.139, -5.607], [-1.595, -2.257, -5.589], [-3.218, -5.689, -5.572], [-4.821, -6.808, -5.607], [-3.205, -1.126, -5.626], [-8.012, -2.27, -5.614], [-6.399, 3.401, -5.619], [-3.205, 0.0, -4.006], [-4.807, -3.399, -4.006], [-6.409, -4.532, -4.006], [-4.807, 1.133, -4.006], [0.0, 0.0, -4.006], [-1.602, -3.399, -4.006], [-3.205, -4.532, -4.006], [-1.602, 1.133, -4.006], [-6.409, 0.0, -4.006], [-8.012, -3.399, -4.006], [-4.807, -6.798, -2.403], [-3.205, -1.133, -2.403], [-4.807, -2.266, -2.403], [-6.409, -5.665, -2.403], [-8.012, -2.266, -2.403], [-6.409, 3.399, -2.403], [-1.602, -2.266, -2.403], [-3.205, -5.665, -2.403], [-4.807, 2.266, -2.403], [-6.409, -1.133, -2.403], [-3.205, -4.532, -0.801], [-1.602, 1.133, -0.801], [-3.205, 0.0, -0.801], [-4.807, -3.399, -0.801], [-6.409, 0.0, -0.801], [-8.012, -3.399, -0.801], [0.0, 0.0, -0.801], [-1.602, -3.399, -0.801], [-6.409, -4.532, -0.801], [-4.807, 1.133, -0.801], [-1.602, -2.266, 0.801], [-3.205, -5.665, 0.801], [-4.807, -6.798, 0.801], [-3.205, -1.133, 0.801], [-4.807, 2.266, 0.801], [-6.409, -1.133, 0.801], [-8.012, -2.266, 0.801], [-6.409, 3.399, 0.801], [-4.807, -2.266, 0.801], [-6.409, -5.665, 0.801], [0.0, 0.0, 2.403], [-1.602, -3.399, 2.403], [-3.205, -4.532, 2.403], [-1.602, 1.133, 2.403], [-6.409, -4.532, 2.403], [-4.807, 1.133, 2.403], [-6.409, 0.0, 2.403], [-8.012, -3.399, 2.403], [-3.205, 0.0, 2.403], [-4.807, -3.399, 2.403], [-8.012, -2.266, 4.006], [-6.409, 3.399, 4.006], [-1.602, -2.266, 4.006], [-3.205, -5.665, 4.006], [-4.807, -2.266, 4.006], [-6.409, -5.665, 4.006], [-4.807, 2.266, 4.006], [-6.409, -1.133, 4.006], [-4.807, -6.798, 4.006], [-3.205, -1.133, 4.006], [-6.396, 0.029, 5.606], [-8.003, -3.412, 5.6], [0.002, -0.01, 5.641], [-1.59, -3.378, 5.618], [-3.201, 0.005, 5.641], [-4.8, -3.41, 5.576], [-6.398, -4.544, 5.603], [-4.801, 1.149, 5.641], [-3.195, -4.51, 5.552], [-1.599, 1.12, 5.629], [-8.004, -2.187, 7.117], [-3.218, -1.186, 7.226], [-6.36, -1.144, 7.158], [-3.224, -5.647, 7.107], [-4.816, -2.313, 7.172], [-4.793, -6.808, 7.207], [-4.792, 2.294, 7.247], [-6.396, -5.66, 7.224], [-1.572, -2.264, 7.271], [-6.389, 3.437, 7.315], [-3.312, -4.535, 8.648], [-7.929, -3.213, 8.766], [-1.737, -3.486, 8.81], [-6.416, -4.535, 8.792], [-4.847, -3.391, 8.811], [-9.478, -4.486, 8.941], [-4.787, 1.466, 9.048], [-4.544, -7.672, 9.036], [-3.399, -0.281, 9.324], [-6.348, -0.245, 9.28], [-3.485, -5.975, 10.049], [-7.843, -4.565, 10.461], [-6.161, -6.377, 10.755], [-2.072, -2.514, 10.805], [-4.595, -1.816, 10.859], [-7.693, -2.056, 11.329], [-5.974, 2.595, 11.31], [-2.033, -0.051, 11.726], [-6.029, -3.892, 11.943], [-4.492, 0.623, 12.004], [-3.569, -4.452, 12.0], [-7.506, 0.492, 12.48], [-9.178, -4.003, 12.475], [-5.899, -1.273, 13.063], [-5.029, -6.564, 13.044], [-7.46, -5.796, 13.068], [-3.457, -1.932, 13.136], [-2.647, -6.091, 13.711], [-1.04, -1.498, 13.71], [-4.949, -4.184, 14.246], [-3.317, 0.388, 14.191], [-5.769, 1.181, 14.278], [-7.367, -3.371, 14.262], [-2.485, -3.599, 14.851], [-4.083, -8.131, 14.888], [-4.812, -1.609, 15.436], [-6.414, -6.17, 15.419], [-7.291, -0.956, 15.483], [-5.679, 3.583, 15.495], [-2.325, -1.123, 15.982], [-3.926, -5.654, 15.998], [-7.082, 1.637, 16.605], [-8.677, -2.895, 16.605], [-4.684, 0.912, 16.623], [-6.282, -3.619, 16.616], [-3.873, -3.155, 17.266], [-2.274, 1.372, 17.27], [-6.159, -1.248, 17.753], [-7.763, -5.8, 17.755], [-0.582, -0.465, 17.818], [-2.188, -4.992, 17.806], [-3.704, -0.687, 18.41], [-5.298, -5.227, 18.381], [-6.042, 1.283, 18.971], [-7.632, -3.256, 18.978], [-2.107, -2.584, 19.045], [-3.701, -7.098, 19.008], [-3.536, 1.778, 19.532], [-5.122, -2.746, 19.506]]}}, {"contact_face": "(10-11)", "contact_strains_percent": [1.0, -3.7], "area_angstrom2": 72.6, "formula": "B64Nb24P65Si42", "electron_barrier_eV": 1.41, "hole_barrier_eV": 0.54, "interface_energy_J_per_m2": 2.22, "rough_electron_barriers_at_the_semiconductors_upper_and_lower_faces_from_the_field_in_its_middle_eV": [1.48, 1.34], "k_mesh": [4, 4, 1], "largest_force_eV_per_angstrom": 0.047, "relaxation_settled": true, "thickest_mixed_layer_angstrom": 0.0, "contact_atoms": 66, "contact_atoms_over_3.6_angstrom_from_the_semiconductors": 43, "structure_from_the_learned_potential": {"lattice_angstrom": [[-6.409, 4.532, 0.0], [-3.205, -9.064, 0.0], [2.775, 1.145, 34.371]], "species": ["Si", "Si", "Si", "Si", "Si", "Si", "Si", "Nb", "Si", "Nb", "Nb", "Nb", "Nb", "Nb", "Si", "Si", "Si", "Si", "P", "P", "P", "P", "B", "B", "B", "B", "P", "B", "P", "B", "P", "B", "P", "P", "P", "B", "B", "B", "P", "B", "P", "B", "P", "B", "P", "B", "P", "B", "P", "B", "P", "B", "P", "B", "P", "B", "P", "B", "P", "B", "P", "B", "P", "B", "P", "B", "P", "B", "P", "B", "P", "B", "P", "B", "P", "B", "P", "B", "P", "B", "P", "B", "P", "B", "P", "B", "P", "B", "P", "B", "P", "B", "P", "B", "P", "B", "P", "B", "P", "B", "P", "B", "P", "B", "P", "B", "P", "B", "P", "B", "P", "B", "P", "B", "P", "B", "P", "P", "P", "B", "B", "B", "B", "P", "P", "B", "P", "B", "B", "P", "P", "P", "B", "B", "B", "P", "P", "P", "B", "B", "P", "B", "B", "P", "B", "P", "P", "Nb", "Nb", "Si", "Si", "Nb", "Nb", "Si", "Nb", "Nb", "Si", "Si", "Si", "Si", "Si", "Si", "Si", "Si", "Si", "Si", "Si", "Nb", "Nb", "Nb", "Nb", "Nb", "Nb", "Si", "Si", "Si", "Si", "Si", "Si", "Si", "Si", "Si", "Si", "Si", "Si", "Nb", "Nb", "Nb", "Nb", "Nb", "Nb", "Si", "Si", "Si", "Si"], "cartesian_positions_angstrom": [[-6.898, 2.13, -13.132], [-8.514, -2.351, -13.085], [-2.941, -1.703, -13.071], [-4.541, -6.112, -13.07], [-3.771, 2.448, -12.38], [-5.316, -2.124, -12.311], [-1.371, 0.518, -12.036], [-8.694, -4.856, -11.884], [-3.028, -3.983, -11.728], [-6.96, -0.252, -11.722], [-3.764, -0.042, -11.379], [-5.539, -4.55, -11.192], [-1.458, -1.88, -10.857], [-3.185, -6.516, -10.809], [-5.445, 1.706, -10.657], [-7.352, -2.932, -10.632], [-5.575, -7.192, -10.426], [-4.91, -2.539, -9.266], [-3.176, -1.094, -9.035], [-6.554, -0.973, -9.018], [-6.351, 3.482, -8.884], [-6.368, -5.583, -8.841], [-4.788, 2.328, -8.805], [-8.039, -2.221, -8.759], [-1.562, -2.234, -8.709], [-4.756, -6.765, -8.663], [-3.197, -5.641, -8.629], [-6.39, 0.029, -7.274], [-4.79, 1.142, -7.27], [-3.21, -0.015, -7.271], [-8.002, -3.394, -7.219], [-3.201, -9.028, -7.22], [-1.58, -3.367, -7.191], [-1.605, 1.097, -7.2], [-4.832, -3.426, -7.17], [-6.419, -4.531, -7.167], [-3.192, -4.465, -7.134], [-4.812, -2.248, -5.612], [-6.418, -5.683, -5.6], [-4.804, 2.246, -5.621], [-6.406, -1.116, -5.646], [-1.592, -2.25, -5.589], [-3.198, -5.671, -5.586], [-4.81, -6.81, -5.603], [-3.206, -1.13, -5.637], [-8.003, -2.263, -5.61], [-6.396, 3.401, -5.624], [-3.205, 0.0, -4.006], [-4.807, -3.399, -4.006], [-6.409, -4.532, -4.006], [-4.807, 1.133, -4.006], [0.0, 0.0, -4.006], [-1.602, -3.399, -4.006], [-3.205, -4.532, -4.006], [-1.602, 1.133, -4.006], [-6.409, 0.0, -4.006], [-8.012, -3.399, -4.006], [-4.807, -6.798, -2.403], [-3.205, -1.133, -2.403], [-4.807, -2.266, -2.403], [-6.409, -5.665, -2.403], [-8.012, -2.266, -2.403], [-6.409, 3.399, -2.403], [-1.602, -2.266, -2.403], [-3.205, -5.665, -2.403], [-4.807, 2.266, -2.403], [-6.409, -1.133, -2.403], [-3.205, -4.532, -0.801], [-1.602, 1.133, -0.801], [-3.205, 0.0, -0.801], [-4.807, -3.399, -0.801], [-6.409, 0.0, -0.801], [-8.012, -3.399, -0.801], [0.0, 0.0, -0.801], [-1.602, -3.399, -0.801], [-6.409, -4.532, -0.801], [-4.807, 1.133, -0.801], [-1.602, -2.266, 0.801], [-3.205, -5.665, 0.801], [-4.807, -6.798, 0.801], [-3.205, -1.133, 0.801], [-4.807, 2.266, 0.801], [-6.409, -1.133, 0.801], [-8.012, -2.266, 0.801], [-6.409, 3.399, 0.801], [-4.807, -2.266, 0.801], [-6.409, -5.665, 0.801], [0.0, 0.0, 2.403], [-1.602, -3.399, 2.403], [-3.205, -4.532, 2.403], [-1.602, 1.133, 2.403], [-6.409, -4.532, 2.403], [-4.807, 1.133, 2.403], [-6.409, 0.0, 2.403], [-8.012, -3.399, 2.403], [-3.205, 0.0, 2.403], [-4.807, -3.399, 2.403], [-8.012, -2.266, 4.006], [-6.409, 3.399, 4.006], [-1.602, -2.266, 4.006], [-3.205, -5.665, 4.006], [-4.807, -2.266, 4.006], [-6.409, -5.665, 4.006], [-4.807, 2.266, 4.006], [-6.409, -1.133, 4.006], [-4.807, -6.798, 4.006], [-3.205, -1.133, 4.006], [-6.412, -0.004, 5.619], [-8.013, -3.397, 5.613], [-0.002, -0.002, 5.605], [-1.607, -3.402, 5.618], [-3.207, -0.001, 5.597], [-4.812, -3.399, 5.626], [-6.412, -4.532, 5.617], [-4.808, 1.129, 5.612], [-3.206, -4.533, 5.612], [-1.602, 1.133, 5.607], [-6.42, 3.384, 7.199], [-3.214, -1.131, 7.198], [-4.801, -6.795, 7.202], [-4.815, 2.267, 7.21], [-8.01, -2.272, 7.222], [-1.616, -2.274, 7.221], [-6.409, -5.673, 7.224], [-3.206, -5.658, 7.224], [-4.816, -2.266, 7.238], [-6.413, -1.128, 7.242], [-3.203, 0.026, 8.764], [-6.418, 4.508, 8.776], [-4.785, -7.945, 8.788], [-8.033, -3.44, 8.811], [-4.811, 1.156, 8.832], [-3.21, -4.541, 8.841], [-6.429, 0.042, 8.839], [-6.411, -4.558, 8.844], [-1.617, -3.38, 8.872], [-4.825, -3.404, 8.89], [-3.201, -1.117, 10.339], [-8.043, -2.328, 10.386], [-4.824, -2.17, 10.444], [-6.468, -1.123, 10.453], [-4.752, -6.956, 10.461], [-4.849, 2.308, 10.457], [-6.478, 3.508, 10.472], [-1.621, -2.261, 10.478], [-3.212, -5.672, 10.502], [-6.327, -5.752, 10.518], [-4.8, -4.05, 12.036], [-3.07, 0.714, 12.042], [-7.227, -3.221, 12.06], [-5.574, 1.263, 12.087], [-3.291, -8.26, 12.407], [-1.638, -3.796, 12.502], [-3.182, -1.852, 13.008], [-5.678, -1.212, 13.021], [-7.268, -5.693, 13.104], [-4.844, -6.407, 13.251], [-6.606, 2.88, 13.571], [-8.192, -1.698, 13.662], [-1.813, 0.066, 14.234], [-3.42, -4.467, 14.235], [-4.22, 0.792, 14.298], [-5.82, -3.74, 14.321], [-6.633, 0.328, 14.9], [-8.251, -4.194, 14.914], [-4.32, -1.59, 15.352], [-5.952, -6.107, 15.42], [-3.517, -6.916, 15.471], [-1.901, -2.384, 15.426], [-6.774, -2.12, 16.032], [-5.19, 2.402, 16.036], [-4.455, -4.109, 16.619], [-2.855, 0.415, 16.618], [-1.996, -4.792, 16.656], [-0.399, -0.269, 16.649], [-6.941, -4.603, 17.172], [-5.333, -0.082, 17.155], [-8.598, -2.841, 17.77], [-6.991, 1.685, 17.78], [-4.592, -6.659, 17.803], [-2.971, -2.113, 17.792], [-5.369, -2.562, 18.45], [-3.794, 1.944, 18.468], [-3.092, -4.467, 18.932], [-1.493, 0.041, 18.923], [-5.484, 3.769, 18.961], [-7.082, -0.75, 18.958], [-5.535, -5.041, 19.555], [-3.936, -0.506, 19.585], [-3.226, -7.002, 20.131], [-1.626, -2.486, 20.14], [-7.156, -3.171, 20.137], [-5.581, 1.342, 20.276], [-2.497, 1.5, 20.71], [-4.099, -2.987, 20.752]]}, "structure_relaxed_in_r2scan": {"lattice_angstrom": [[-6.409, 4.532, 0.0], [-3.205, -9.064, 0.0], [2.792, 1.202, 34.387]], "species": ["Si", "Si", "Si", "Si", "Si", "Si", "Si", "Nb", "Si", "Nb", "Nb", "Nb", "Nb", "Nb", "Si", "Si", "Si", "Si", "P", "P", "P", "P", "B", "B", "B", "B", "P", "B", "P", "B", "P", "B", "P", "P", "P", "B", "B", "B", "P", "B", "P", "B", "P", "B", "P", "B", "P", "B", "P", "B", "P", "B", "P", "B", "P", "B", "P", "B", "P", "B", "P", "B", "P", "B", "P", "B", "P", "B", "P", "B", "P", "B", "P", "B", "P", "B", "P", "B", "P", "B", "P", "B", "P", "B", "P", "B", "P", "B", "P", "B", "P", "B", "P", "B", "P", "B", "P", "B", "P", "B", "P", "B", "P", "B", "P", "B", "P", "B", "P", "B", "P", "B", "P", "B", "P", "B", "P", "P", "P", "B", "B", "B", "B", "P", "P", "B", "P", "B", "B", "P", "P", "P", "B", "B", "B", "P", "P", "P", "B", "B", "P", "B", "B", "P", "B", "P", "P", "Nb", "Nb", "Si", "Si", "Nb", "Nb", "Si", "Nb", "Nb", "Si", "Si", "Si", "Si", "Si", "Si", "Si", "Si", "Si", "Si", "Si", "Nb", "Nb", "Nb", "Nb", "Nb", "Nb", "Si", "Si", "Si", "Si", "Si", "Si", "Si", "Si", "Si", "Si", "Si", "Si", "Nb", "Nb", "Nb", "Nb", "Nb", "Nb", "Si", "Si", "Si", "Si"], "cartesian_positions_angstrom": [[-6.928, 2.076, -13.125], [-8.553, -2.428, -13.089], [-2.927, -1.743, -13.07], [-4.541, -6.146, -13.072], [-3.78, 2.423, -12.388], [-5.336, -2.157, -12.398], [-1.382, 0.522, -12.03], [-8.715, -4.92, -11.852], [-3.022, -3.968, -11.696], [-6.954, -0.32, -11.708], [-3.782, -0.108, -11.361], [-5.543, -4.592, -11.189], [-1.447, -1.867, -10.852], [-3.207, -6.519, -10.798], [-5.486, 1.653, -10.651], [-7.391, -2.983, -10.627], [-5.621, -7.187, -10.427], [-4.914, -2.56, -9.258], [-3.163, -1.112, -8.999], [-6.548, -0.994, -9.004], [-6.354, 3.475, -8.821], [-6.385, -5.584, -8.815], [-4.793, 2.341, -8.787], [-8.052, -2.203, -8.774], [-1.514, -2.252, -8.71], [-4.784, -6.749, -8.659], [-3.223, -5.6, -8.64], [-6.386, 0.022, -7.274], [-4.783, 1.136, -7.263], [-3.203, -0.024, -7.264], [-8.019, -3.376, -7.218], [-3.203, -9.023, -7.2], [-1.578, -3.374, -7.189], [-1.605, 1.103, -7.194], [-4.834, -3.43, -7.155], [-6.436, -4.522, -7.161], [-3.197, -4.47, -7.121], [-4.814, -2.246, -5.606], [-6.422, -5.68, -5.598], [-4.804, 2.248, -5.618], [-6.405, -1.115, -5.642], [-1.589, -2.257, -5.592], [-3.204, -5.672, -5.584], [-4.818, -6.806, -5.6], [-3.202, -1.138, -5.634], [-8.005, -2.256, -5.609], [-6.398, 3.401, -5.617], [-3.205, 0.0, -4.006], [-4.807, -3.399, -4.006], [-6.409, -4.532, -4.006], [-4.807, 1.133, -4.006], [0.0, 0.0, -4.006], [-1.602, -3.399, -4.006], [-3.205, -4.532, -4.006], [-1.602, 1.133, -4.006], [-6.409, 0.0, -4.006], [-8.012, -3.399, -4.006], [-4.807, -6.798, -2.403], [-3.205, -1.133, -2.403], [-4.807, -2.266, -2.403], [-6.409, -5.665, -2.403], [-8.012, -2.266, -2.403], [-6.409, 3.399, -2.403], [-1.602, -2.266, -2.403], [-3.205, -5.665, -2.403], [-4.807, 2.266, -2.403], [-6.409, -1.133, -2.403], [-3.205, -4.532, -0.801], [-1.602, 1.133, -0.801], [-3.205, 0.0, -0.801], [-4.807, -3.399, -0.801], [-6.409, 0.0, -0.801], [-8.012, -3.399, -0.801], [0.0, 0.0, -0.801], [-1.602, -3.399, -0.801], [-6.409, -4.532, -0.801], [-4.807, 1.133, -0.801], [-1.602, -2.266, 0.801], [-3.205, -5.665, 0.801], [-4.807, -6.798, 0.801], [-3.205, -1.133, 0.801], [-4.807, 2.266, 0.801], [-6.409, -1.133, 0.801], [-8.012, -2.266, 0.801], [-6.409, 3.399, 0.801], [-4.807, -2.266, 0.801], [-6.409, -5.665, 0.801], [0.0, 0.0, 2.403], [-1.602, -3.399, 2.403], [-3.205, -4.532, 2.403], [-1.602, 1.133, 2.403], [-6.409, -4.532, 2.403], [-4.807, 1.133, 2.403], [-6.409, 0.0, 2.403], [-8.012, -3.399, 2.403], [-3.205, 0.0, 2.403], [-4.807, -3.399, 2.403], [-8.012, -2.266, 4.006], [-6.409, 3.399, 4.006], [-1.602, -2.266, 4.006], [-3.205, -5.665, 4.006], [-4.807, -2.266, 4.006], [-6.409, -5.665, 4.006], [-4.807, 2.266, 4.006], [-6.409, -1.133, 4.006], [-4.807, -6.798, 4.006], [-3.205, -1.133, 4.006], [-6.411, -0.0, 5.617], [-8.013, -3.397, 5.611], [-0.004, -0.001, 5.603], [-1.608, -3.4, 5.615], [-3.21, -0.0, 5.592], [-4.81, -3.4, 5.631], [-6.412, -4.53, 5.616], [-4.808, 1.13, 5.61], [-3.203, -4.533, 5.61], [-1.604, 1.133, 5.601], [-6.42, 3.384, 7.195], [-3.215, -1.125, 7.192], [-4.8, -6.793, 7.195], [-4.815, 2.272, 7.21], [-8.007, -2.271, 7.22], [-1.621, -2.267, 7.218], [-6.407, -5.673, 7.219], [-3.204, -5.66, 7.215], [-4.815, -2.256, 7.252], [-6.413, -1.123, 7.242], [-3.206, 0.042, 8.75], [-6.418, 4.508, 8.77], [-4.781, -7.943, 8.768], [-8.03, -3.44, 8.808], [-4.814, 1.172, 8.834], [-3.208, -4.547, 8.832], [-6.433, 0.054, 8.834], [-6.407, -4.564, 8.843], [-1.623, -3.372, 8.859], [-4.823, -3.414, 8.904], [-3.211, -1.105, 10.318], [-8.042, -2.328, 10.388], [-4.842, -2.123, 10.45], [-6.492, -1.117, 10.42], [-4.736, -6.974, 10.454], [-4.846, 2.325, 10.468], [-6.481, 3.519, 10.468], [-1.62, -2.258, 10.478], [-3.197, -5.657, 10.48], [-6.302, -5.75, 10.5], [-4.806, -4.05, 11.977], [-2.998, 0.728, 12.028], [-7.237, -3.242, 12.071], [-5.523, 1.248, 12.094], [-3.309, -8.227, 12.384], [-1.603, -3.824, 12.489], [-3.115, -1.836, 12.998], [-5.668, -1.244, 12.987], [-7.26, -5.712, 13.075], [-4.793, -6.361, 13.28], [-6.58, 2.904, 13.571], [-8.176, -1.691, 13.676], [-1.804, 0.052, 14.225], [-3.397, -4.444, 14.217], [-4.196, 0.79, 14.285], [-5.793, -3.768, 14.295], [-6.595, 0.314, 14.892], [-8.207, -4.205, 14.931], [-4.293, -1.588, 15.341], [-5.937, -6.118, 15.43], [-3.494, -6.911, 15.489], [-1.871, -2.382, 15.416], [-6.759, -2.138, 16.028], [-5.185, 2.393, 16.037], [-4.437, -4.116, 16.608], [-2.837, 0.422, 16.61], [-1.966, -4.787, 16.664], [-0.371, -0.261, 16.666], [-6.925, -4.618, 17.173], [-5.317, -0.094, 17.161], [-8.577, -2.841, 17.793], [-6.966, 1.688, 17.791], [-4.58, -6.658, 17.814], [-2.954, -2.111, 17.793], [-5.36, -2.569, 18.452], [-3.784, 1.937, 18.472], [-3.089, -4.457, 18.938], [-1.487, 0.039, 18.935], [-5.469, 3.769, 18.973], [-7.065, -0.736, 18.977], [-5.536, -5.047, 19.563], [-3.934, -0.526, 19.594], [-3.226, -7.002, 20.163], [-1.616, -2.484, 20.146], [-7.148, -3.168, 20.173], [-5.558, 1.351, 20.303], [-2.508, 1.518, 20.699], [-4.106, -2.994, 20.762]]}}], "notes_on_the_results": {"notes": ["in cell 1 the two interfaces together are rich in the semiconductor's anions, as the search could choose among a face's endings and add atoms; a real contact with fewer to draw on could have another barrier", "the search could add or remove atoms at the chemical potentials given, as if from a reservoir, and the interface energy includes what that gained; had the two crystals been their only source, with pure elements left over, the same cells would give 2.51 J/m², or less if those elements reacted in turn"]}, "run_times": ["structure search with the learned potential PET-MAD, 3 runs (171 to 195 atoms): 1,299 to 1,349 s each on 16 vCPUs (AMD EPYC).", "r²SCAN relaxation in our DFT code, 2 runs (187 to 195 atoms): 172 to 330 s each on 16 vCPUs (AMD EPYC, Intel Xeon).", "r²SCAN single point in our DFT code (187 atoms): 466 s on 16 vCPUs (AMD EPYC).", "r²SCAN single point in our DFT code (195 atoms): 141 s on 16 vCPUs (AMD EPYC)."]}